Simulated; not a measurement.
{"formula": "Y4N2S3", "space_group": "C2/m", "property": "lattice thermal conductivity", "of": {"temperature_K": 300}, "method": {"name": "the phonons' Boltzmann equation with three-phonon, four-phonon and isotope scattering, and wave-like tunnelling between branches, on forces from r²SCAN", "program": "The DFT code, phono3py 4.13 and FourPhonon 1.3, with our own scripts for the force constants", "known_error": "In our test of r²SCAN near 300 K on 44 crystals that are bonded in three dimensions, it lay typically 13% above single crystals' measured values and 50% above polycrystals', and one in ten was off by a factor of 2."}, "notes": ["The crystal is taken as perfectly ordered, and any mixing of its elements on one kind of site, as in a solid solution, would usually lower the conductivity, and greatly if their masses differ widely.", "The conductivity is a mean over directions, for the perfect lattice as it is at 0 K, whether or not that survives to this temperature.", "The force constants were fitted to the forces in 158 randomly displaced supercells, with Born charges found by perturbation theory with r²SCAN.", "The strongest bonds set the cubic forces' share, which says little of a loosely held atom.", "The carriers' medians are weighted by the heat that each mode carries, and that of the free path needn't be the product of the other two. These medians follow whichever modes still carry the heat, so more scattering can raise them.", "The carriers' speed along a direction is only its part that way, and the figures that name no direction are of the mean.", "Branches are counted from the lowest at each wavevector.", "The phonons' mesh has 1,050 wavevectors, and a listed mode's share of the heat is that of all its equivalent wavevectors together. The modes nearest Γ also stand for the longer waves that the mesh misses, so their shares, and those of the lowest frequencies, depend on the mesh.", "Tunnelling between branches is in the conductivity, and is left out of the shares of the heat and of the medians.", "The grains' walls are taken to scatter every phonon. The values by axis within one grain include tunnelling.", "An element's sites are numbered in the order in which the structure lists them.", "Wavevectors q are in the reciprocal axes of the conventional cell.", "The remaining notes are on the crystal's structure and ground state.", "The gap in r²SCAN is typically 20 to 30% too narrow, by our tests."], "caution": "The crystal's structure or ground state is in some doubt; see the notes after the results.", "values": {"conductivity_W_per_m_K": 9.3, "conductivity_by_axis_W_per_m_K": {"a": 7.0, "b": 14, "c": 7.4}, "principal_conductivities_W_per_m_K": [6.6, 7.4, 14], "isotopically_pure_conductivity_W_per_m_K": 9.3, "conductivity_in_100_nm_grains_W_per_m_K": 5.6, "conductivity_by_axis_within_one_100_nm_grain_W_per_m_K": {"a": 3.8, "b": 8.7, "c": 4.1}, "frequency_below_which_heat_is_carried_in_100_nm_grains_cm-1": {"50%": 89, "90%": 192}, "percent_of_heat_by_the_lowest_three_branches_in_100_nm_grains": 64, "lattice_thermal_diffusivity_mm2_per_s": 5.5, "isochoric_heat_capacity_MJ_per_m3_K": 1.68, "heat_carriers": {"median_free_path_nm": 57, "median_speed_km_per_s": 3.0, "median_lifetime_ps": 18, "percent_of_heat_capacity_that_carries_half_the_heat": 1.7}, "heat_carriers_along_the_best_direction": {"median_speed_km_per_s": 2.4, "median_lifetime_ps": 16, "percent_of_heat_capacity_that_carries_half_the_heat": 1.4}, "heat_carriers_along_the_worst_direction": {"median_speed_km_per_s": 2.1, "median_lifetime_ps": 18, "percent_of_heat_capacity_that_carries_half_the_heat": 0.79}, "frequency_below_which_heat_is_carried_cm-1": {"50%": 71, "90%": 155}, "percent_of_heat_by_frequency_cm-1": {"0 to 25": 8, "25 to 50": 20, "50 to 75": 24, "75 to 100": 22, "100 to 125": 11, "125 to 150": 4, "150 to 175": 3, "175 to 200": 2, "200 to 225": 0, "over 225": 5}, "percent_of_heat_by_branch": {"1": 30, "2": 24, "3": 23, "4": 5, "5": 4, "6": 2, "7 to 27": 13}, "modes_that_carry_the_most_heat": [{"branch": 2, "at": "q = (1/5, 1/15, −1/7)", "equivalent_wavevectors": 4, "frequency_cm-1": 28, "speed_km_per_s": 3.4, "lifetime_ps": 200, "percent_of_heat": 3.3}, {"branch": 1, "at": "q = (0, 1/15, 0)", "equivalent_wavevectors": 2, "frequency_cm-1": 19, "speed_km_per_s": 3.3, "lifetime_ps": 200, "percent_of_heat": 1.9}, {"branch": 3, "at": "q = (1/5, 0, −1/7)", "equivalent_wavevectors": 2, "frequency_cm-1": 34, "speed_km_per_s": 6.0, "lifetime_ps": 61, "percent_of_heat": 1.7}, {"branch": 1, "at": "q = (1/5, 1/15, −1/7)", "equivalent_wavevectors": 4, "frequency_cm-1": 25, "speed_km_per_s": 3.1, "lifetime_ps": 120, "percent_of_heat": 1.6}, {"branch": 1, "at": "q = (1/5, 0, −1/7)", "equivalent_wavevectors": 2, "frequency_cm-1": 16, "speed_km_per_s": 3.0, "lifetime_ps": 230, "percent_of_heat": 1.6}, {"branch": 3, "at": "q = (0, 1/15, 1/7)", "equivalent_wavevectors": 4, "frequency_cm-1": 51, "speed_km_per_s": 5.8, "lifetime_ps": 30, "percent_of_heat": 1.5}, {"branch": 3, "at": "q = (0, 1/15, 0)", "equivalent_wavevectors": 2, "frequency_cm-1": 38, "speed_km_per_s": 6.4, "lifetime_ps": 41, "percent_of_heat": 1.4}, {"branch": 3, "at": "q = (1/5, 1/15, 0)", "equivalent_wavevectors": 4, "frequency_cm-1": 51, "speed_km_per_s": 5.8, "lifetime_ps": 28, "percent_of_heat": 1.3}], "heat_capacity_weighted_anharmonic_linewidth_percent_of_frequency": 1.0, "cubic_forces_at_classical_thermal_displacements_percent_of_harmonic": 14, "four_phonon_percent_of_heat_carrying_phonons_scattering": 6, "tunnelling_percent_of_conductivity": 1}, "structure": {"cell": {"a": 12.925, "b": 3.832, "c": 9.854, "beta": 128.43}, "sites": [["Y", "4i", 0.2401, 0, 0.3518], ["Y", "4i", 0.437, 0, 0.1461], ["N", "4i", 0.3566, 0, 0.6388], ["S", "2a", 0, 0, 0], ["S", "4i", 0.1734, 0, 0.7833]], "relaxed_in": "r²SCAN", "starting_structure": "a calculated one from the Materials Project"}, "ground_state": {"method": "r²SCAN", "program": "dft", "energy_above_hull_meV_per_atom": 0, "magnetic_order": "none"}, "notes_on_the_results": {"notes": ["The direction of the lowest principal value lies 5° from the normal to b and c.", "The conductivity would be 8% higher without four-phonon scattering, and 1% lower in the relaxation-time approximation.", "Our own correction for the longest sound waves, which phono3py's mesh samples poorly, gives 9% of the conductivity.", "By the fitted force constants, the lowest optical mode at Γ is 104 cm⁻¹, moving the atoms mostly along a, with 81% of its kinetic energy on Y (53% on Y1 and 29% on Y2) and 14% on S (14% on S2); and the lowest mode of the waves that double the cell, at q = (1, 0, 1/2), is 53 cm⁻¹, with 84% of its kinetic energy on Y (49% on Y1 and 35% on Y2). A mode can be low because its atoms are heavy, so these shares needn't show which atom is held most loosely.", "A separate calculation of its harmonic spectrum, by frozen waves, found no imaginary mode at its own wavevectors.", "The remaining notes are on the crystal's structure and ground state.", "Learned potentials relaxed some other structures of this formula and put them higher, and DFT didn't calculate them, so one may still be lower."]}, "run_times": {"this_property": ["Drawing of randomly displaced supercells: 2 s on 4 vCPUs (AMD EPYC).", "r²SCAN single point, 88 runs: from 7 s (36 atoms, 12 k-points) to 21 s (45 atoms, 3×3×3 k-mesh) on 16 vCPUs (AMD EPYC), summing to 15 min.", "r²SCAN single point, 74 runs: from 9 s (27 atoms, 2×2×2 k-mesh) to 28 s (36 atoms, 9 k-points) on 4 vCPUs (AMD EPYC), summing to 22 min.", "r²SCAN DFPT permittivity and Born charges with their ground state (9 atoms, 108 k-points, further k-points of its own for the field's response): 18 s on 16 vCPUs (AMD EPYC).", "phono3py and FourPhonon, phonon Boltzmann transport with three-phonon scattering and randomly sampled four-phonon processes, after a fit of force constants to given forces (9 atoms, 1,050 three-phonon q-points): 7.0 min on 16 vCPUs (AMD EPYC).", "Together these used 7.5 vCPU-hours."]}}